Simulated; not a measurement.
{"material": "amorphous As₃₉Ge₂₄Se₃₇", "family": "selector and phase-change alloys", "design": {"base": "Ge", "second": "Se", "second_percent": 37, "third": "As", "third_percent": 39, "fourth": null, "fourth_percent": 0}, "nominal_atomic_percent": {"As": 39.0, "Ge": 24.0, "Se": 37.0}, "method": "A learned potential (a NEP) cooled 6 melts of about 99 atoms (starting temperature 1200 K) at 0.7 K/ps, under 0.3 GPa, and another, PET-MAD, annealed them. r²SCAN+rVV10 then relaxed each glass's atoms and volume at 0 K. The melts were cooled under a load, which was chosen to bring six trial glasses near their measured densities. So fast a quench leaves more disorder than a real glass has, and the composition may really crystallise or unmix. VASP then calculated the cells in r²SCAN+rVV10 at one k-point, without spin. A cell counts as relaxed if no force is over 0.15 eV/Å. A learned potential proposes how the ions follow a strain or a field, and directions in which it slides are pinned. That can leave one cell's modulus a fifth too high. The moduli are Voigt's averages, an upper bound. Neighbours are counted within 0.4 Å of the sum of their covalent radii but not across four-membered rings, and their means are over the atoms. The mean bond length averages each kind of bond's median. The formation energy is from the elements' crystals and molecules, whose runs had their own cutoff and k-meshes, with no correction. The electrons' responses are plain r²SCAN's. The spectrum is of independent electrons on a finer mesh, with the empty bands raised by HSE06's shift. Tauc's line is fitted where α is 100,000 to 400,000 per cm. The index is at 1550 nm, from that spectrum alone. The index leaves out the defects' absorption, below the Tauc gap or under 0.25 eV in r²SCAN. A nearly gapless cell's index can be a fifth from the others'.", "check_against_measurements": {"summary": "Against measurements on chalcogenide films and glasses, this method's mean error, and its root-mean-square error in a change, were: density 3% low and 4% (32 cases, and 1 with no value); Young's modulus 14% low and 20% (32 cases); index 7% high and 11% (18 cases); dielectric constant κ 4% high and 24% (8 cases, and 2 with no value); Tauc gap 22% low and 29% (27 cases). Over amorphous materials of all sorts, they were 1% high and 2% for 50 bond lengths, and 1% high and 13% for 53 coordination numbers. Between like materials the Tauc gap did no better than predicting no change. There were too few cases to judge dielectric constant κ. No formation energy or thermal conductivity was compared.", "properties": {"density": {"bar": "met", "least_change_taken_as_resolved": "10%"}, "Young's modulus": {"bar": "missed, with an error in a change of 20%, against a bar of 13% and 44% for predicting no change", "least_change_taken_as_resolved": "22%"}, "refractive index": {"bar": "missed, with an error in a change of 11%, against a bar of 3.5% and 22% for predicting no change", "least_change_taken_as_resolved": "13%"}, "mean bond length": {"bar": "missed, with an error in a change of 2.7% among films, against a bar of 2% and 22% for predicting no change", "least_change_taken_as_resolved": "4%"}, "mean coordination number": {"bar": "missed, with an error in a change of 13% (15% among films), against a bar of 10% and 69% for predicting no change", "least_change_taken_as_resolved": "17%"}}, "failed": {"Tauc gap, between like materials": "an error in a change of 29%, against a bar of 9% and 24% for predicting no change"}}, "remarks": ["Tauc's line is fitted to the cells' mean r²SCAN spectrum of independent electrons, raised by that much, where α is 100,000 to 400,000 cm⁻¹."], "density_g_per_cm3": {"mean": 4.607, "standard_error": 0.024, "cells": 6}, "youngs_modulus_gpa": {"mean": 24.685, "standard_error": 1.172, "cells": 6}, "refractive_index": {"mean": 3.315, "standard_error": 0.038, "cells": 4}, "static_dielectric_constant": {"mean": 12.878, "standard_error": 0.502, "cells": 3}, "tauc_gap_ev": {"mean": 1.006, "standard_error": 0.044, "cells": 4}, "mean_coordination": {"mean": 2.874, "standard_error": 0.01, "cells": 6}, "mean_bond_length_angstrom": {"mean": 2.444, "standard_error": 0.002, "cells": 6}, "formation_energy_ev_per_atom": {"mean": -0.042, "standard_error": 0.005, "cells": 6}, "reuss_lower_bound_on_youngs_modulus_gpa": 22.361, "neighbours": {"As": {"As": {"number": 1.767, "median_distance_angstrom": 2.49}, "Ge": {"number": 0.75, "median_distance_angstrom": 2.483}, "Se": {"number": 0.526, "median_distance_angstrom": 2.423}}, "Ge": {"As": {"number": 1.217, "median_distance_angstrom": 2.483}, "Ge": {"number": 0.322, "median_distance_angstrom": 2.528}, "Se": {"number": 2.315, "median_distance_angstrom": 2.398}}, "Se": {"As": {"number": 0.555, "median_distance_angstrom": 2.423}, "Ge": {"number": 1.505, "median_distance_angstrom": 2.398}}}, "spectrum": {"note": "Near and below the gap it includes the defect states that so fast a quench leaves.", "photon_energy_ev": [0.5, 1.0, 1.5, 2.0, 2.5, 3.0, 3.5, 4.0], "epsilon_2": [0.179, 1.321, 3.065, 4.981, 7.001, 8.915, 10.035, 10.795]}, "notes_on_the_results": {"remarks": ["Cell 3 gave no response to a field. Its gap in r²SCAN is under 0.25 eV, which is too narrow for a finite field.", "HSE06's highest filled and lowest empty levels at Γ, which may be a defect's, lie 0.78, 0.91, 0.52, 0.74 eV apart in the cells. It puts the six levels on each side of the gap 0.40 eV further apart, on average, than r²SCAN does.", "The cells' own indices are 3.261, 3.243, 3.398, 3.357, and those cells' mean density is 4.607 g/cm³."]}, "run_times": ["melt and quench on a learned NEP in LAMMPS, and an anneal on PET-MAD-S 1.6, 6 runs (97 to 102 atoms): 843 to 1,295 s each on 4 vCPUs (AMD EPYC, Intel Xeon).", "r²SCAN+rVV10 relaxation in VASP, 6 runs (97 to 102 atoms): 430 to 1,027 s each on 16 vCPUs (AMD EPYC, Intel Xeon).", "r²SCAN response to a field in VASP, 3 runs (97 to 98 atoms): 1,276 to 2,169 s each on 16 vCPUs (AMD EPYC, Intel Xeon).", "r²SCAN+rVV10 force constants in VASP, 3 runs (97 to 98 atoms): 602 to 749 s each on 16 vCPUs (AMD EPYC).", "r²SCAN+rVV10 elastic constants in VASP, 6 runs (97 to 102 atoms): 624 to 915 s each on 16 vCPUs (AMD EPYC, Intel Xeon).", "HSE06 levels in VASP, 4 runs (97 to 102 atoms): 124 to 239 s each on 16 vCPUs (AMD EPYC).", "r²SCAN optical spectrum in VASP, 4 runs (97 to 102 atoms): 379 to 836 s each on 16 vCPUs (AMD EPYC).", "r²SCAN response to a field in VASP, with no result: 61 s on 16 vCPUs (Intel Xeon)."]}